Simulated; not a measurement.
{"formula": "Sc2W3O12", "space_group": "Pbcn", "property": "band gap under pressure", "method": {"name": "r²SCAN, from cells of slightly less and more volume with the shape and atoms relaxed, at 0 K", "program": "dft", "known_error": "In our tests of r²SCAN on nine mostly stiff crystals without moments, the gap's dE/d ln V was on average 1.0 eV from the measured one and its dE/dP 7 meV per GPa, though a soft crystal's error per GPa can be many times that."}, "notes": ["The slopes leave out spin–orbit coupling, which can change them.", "The remaining notes are on the crystal's structure and ground state.", "In a wide-gap oxide of Ti, V, Nb, Ta, Mo or W, the gap in r²SCAN is typically 0 to 15% below the measured edge of absorption, by our tests."], "structure": {"cell": {"a": 13.365, "b": 9.621, "c": 9.718}, "sites": [["Sc", "8d", 0.119, 0.2493, 0.0342], ["W", "4c", 0, 0.9755, 0.25], ["W", "8d", 0.1444, 0.3959, 0.3809], ["O", "8d", 0.0275, 0.3216, 0.4247], ["O", "8d", 0.0604, 0.1301, 0.8742], ["O", "8d", 0.0904, 0.0828, 0.1689], ["O", "8d", 0.1397, 0.4219, 0.9081], ["O", "8d", 0.1692, 0.3634, 0.2044], ["O", "8d", 0.2392, 0.3212, 0.4853]], "relaxed_in": "r²SCAN", "starting_structure": "a measured one from the Crystallography Open Database"}, "values": {"gap_slope_with_pressure_meV_per_GPa": 84.0, "gap_slope_with_log_volume_eV": -2.74, "least_direct_gap_slope_with_log_volume_eV": -3.33, "hydrostatic_bulk_modulus_GPa": 32.7}, "ground_state": {"method": "r²SCAN", "program": "dft", "energy_above_hull_meV_per_atom": 0, "band_gap_eV": 4.61, "band_gap_with_spin_orbit_eV": 4.6, "magnetic_order": "none"}, "notes_on_the_results": {"notes": ["With 2% less and more volume (steps of 0.02 in ln V), and the shape and atoms relaxed, the pressure changes by +0.59 and −0.71 GPa, which is a bulk modulus of 32.7 GPa. Each 1% of volume changes a by 0.58%, b by 0.18% and c by 0.23%.", "The r²SCAN gap changes by +55 meV when squeezed and by −55 meV when stretched, so dE/d ln V is −2.74 eV and dE/dP is 84.0 meV per GPa.", "The least direct gap changes by +65 meV when squeezed and by −68 meV when stretched, so its dE/d ln V is −3.33 eV and its dE/dP is 102.0 meV per GPa."]}, "run_times": {"this_property": ["r²SCAN relaxation in a fixed cell, 8 runs (68 atoms, 36 k-points): from 54 s (3 steps) to 2.2 min (5 steps) on 16 vCPUs (AMD EPYC), summing to 12 min.", "r²SCAN single point with band energies, 3 runs (68 atoms, 8 k-points, bands at 65 k-points): 68 to 85 s each on 16 vCPUs (AMD EPYC), summing to 3.7 min.", "Together these used 4.1 vCPU-hours."]}}